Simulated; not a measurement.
{"material": "P-43m Cu₃VS₄(110) on Pnma GeSe(001)", "family": "junctions of semiconductors and insulators", "design": {"substrate": "GeSe", "film": "Cu3VS4", "fit": 1}, "method": "One abrupt interface between two stoichiometric slabs in vacuum, at 0 K, with the film strained to the substrate. Indices are on the axes of each space group's standard setting. Each crystal was relaxed beforehand in r²SCAN+rVV10 in VASP. The learned potential PET-MAD ranked its faces and endings, and with D3 chose the arrangement, and but for magnetic metals and some other magnets set the film's thinning and inner displacements and each slab's far face, which DFT holds as they are. r²SCAN+rVV10 in our DFT code (PAW, 480 eV, dipole correction) relaxed up to 6 Å on each side of the interface, and the same atoms of each slab alone, for up to three pairs of endings. The values are those of the pair with the highest work of separation less the cost of its two cuts, which is the potential's less what the bare slabs gain in DFT. That pair's bare film is then compared, by its shape, with a table, made once beforehand, of the substrates that this library's calculations relaxed for the same cut of its face. Here the most like of them lies clearly above the lowest in a cell that tiles this one, of those with no more paired anions. So the film is also started from that lowest slab, strained to fit, and relaxed and run in the same way as the search's. It ends 0.18 J/m² lower, so the work of separation, the film's bare levels and the dipole are that film's. The field that carries the film's band edges to the interface in the joined cell is still fitted with the search's own film. Band edges are those of the unstrained bulk crystals in HSE06, plus any spin–orbit shift, lined up by the atoms' potentials in each slab's middle, and followed to the interface along any field there. The spin–orbit shifts of GeSe and Cu₃VS₄ are from r²SCAN in VASP.", "check_against_measurements": {"summary": "The valence offsets were compared with published measurements on 103 pairs, whatever face was measured, and the conduction offsets on 40, many of them derived from measured gaps. They were 0.91 and 0.93 eV off (root mean square). Half of the valence offsets were within 0.38 eV, but 19 missed by over 1 eV, and the worst by 3.9 eV. Sorted afterwards, those with a face that is said to be made neutral by a partly filled plane, or with a warning of a field, did no better than predicting no change, and those with a gap of over 6 eV were about 1.2 eV off. The work and the dipole are unchecked. About a fifth of the library was added after this comparison: most of its magnets, ordered alloys and semimetals, every crystal of over 24 atoms, and those with Pr, Nd or a noble gas.", "properties": {"valence offset": {"bar": "missed, with a mean error in a change of 0.92 eV, against a bar of 0.35 and 1.76 for predicting no change", "least_change_taken_as_resolved": "0.95 eV"}, "conduction offset": {"bar": "missed, with a mean error in a change of 0.70 eV, against a bar of 0.35 and 1.42 for predicting no change", "least_change_taken_as_resolved": "0.95 eV"}}}, "warnings": ["Nothing tests how far the two crystals would react in time, or whether this interface could be grown. Other faces, endings or oxygen contents can give very different values."], "caution": "Some of these results are doubtful; see the notes after them.", "substrate": {"formula": "GeSe", "space_group": "Pnma", "lattice_lengths_A": [10.904, 3.785, 4.571], "face": "(001)", "cells_in_the_ending": 1, "outer_planes_before_relaxing": "Ge, Se₂ at 1.8 Å, Ge at 2.3 Å", "on_the_relaxed_bare_face": "each element's outermost atom lies at a depth of 0.0 Å for Ge and 1.3 Å for Se", "hse06_gap_eV": 1.33, "r2scan_rvv10_gap_without_spin_orbit_coupling_eV": 1.04, "spin_orbit_coupling_included": true, "bare_ionisation_energy_eV": 4.86, "bare_electron_affinity_eV": 3.53}, "film": {"formula": "Cu3VS4", "space_group": "P-43m", "lattice_lengths_A": [5.342, 5.342, 5.342], "face": "(110)", "cells_in_the_ending": 1, "outer_planes_before_relaxing": "CuS, CuVS₂ at 1.9 Å (the cut goes through a plane of Cu₂S₂, and leaves it partly filled, with CuS)", "on_the_relaxed_bare_face": "each element's outermost atom lies at a depth of 0.0 Å for S, 1.7 Å for V and 1.7 Å for Cu", "note": "The lattice lengths are the unstrained crystal's, and the bare levels the strained film's.", "hse06_gap_eV": 2.0, "r2scan_rvv10_gap_without_spin_orbit_coupling_eV": 1.19, "spin_orbit_coupling_included": true, "bare_ionisation_energy_eV": 7.13, "bare_electron_affinity_eV": 5.13}, "fit": "2 cells of Cu₃VS₄(110) on 2 of GeSe(001), with [1-10] along [010], in 82.6 Å² and 176 atoms; the film is strained by +2.1% and +0.2% in the plane and −0.4% along its normal", "values": {"valence_offset_eV": -0.34, "conduction_offset_eV": 0.33, "work_of_separation_J_per_m2": 0.36, "shortest_distance_across_A": 2.36, "interface_dipole_eV": null, "alignment": "straddling (type I), with the lower conduction edge in GeSe and the higher valence edge in GeSe"}, "standard_errors": {}, "definitions": {"valence_offset_eV": "The film's valence edge less the substrate's.", "conduction_offset_eV": "The film's conduction edge less the substrate's.", "work_of_separation_J_per_m2": "The energy to part the interface into two relaxed slabs, with the film still strained.", "shortest_distance_across_A": "The shortest distance between an atom of the substrate and one of the film.", "interface_dipole_eV": "How far joining raises the film's levels against the substrate's, from where a common vacuum level puts them."}, "search": ["the learned potential PET-MAD, with D3's dispersion, relaxed 32 placings, and has a work of separation of 0.56 J/m² for this one, against its own bare slabs", "GeSe ends, before relaxing and in one cell of its face, in Ge, Se₂ at 1.8 Å, Ge at 2.3 Å", "Cu₃VS₄ ends, before relaxing and in one cell of its face, in CuS, CuVS₂ at 1.9 Å (the cut goes through a plane of Cu₂S₂, and leaves it partly filled, with CuS)"], "other_endings": [], "bonding": "shortest distance across 2.36 Å (Cu–Se, the film's atom first); contacts within 1.17 times their covalent radii and 0.7 Å of both atoms' shortest: Cu–Se 2.4 per nm² at 2.36–2.37 Å, Cu–Ge 1.2 per nm² at 2.64 Å", "structure": {"cell_A": [[7.571, 0.0, 0.0], [0.0, 10.904, 0.0], [0.0, 0.0, 60.48]], "symbols": "Ge Se Se Ge Ge Se Se Ge Ge Se Se Ge Ge Se Se Ge Ge Se Se Ge Ge Se Se Ge Ge Se Se Ge Ge Se Se Ge Ge Se Se Ge Ge Se Se Ge Ge Se Se Ge Ge Se Se Ge Ge Se Se Ge Ge Se Se Ge Ge Se Se Ge Ge Se Se Ge Ge Se Se Ge Ge Se Se Ge Ge Se Se Ge Ge Se Se Ge Cu S Cu V S S S Cu Cu S Cu V S S S Cu Cu S Cu V S S S Cu Cu S Cu V S S S Cu Cu S Cu V S S S Cu Cu S Cu V S S S Cu Cu S Cu V S S S Cu Cu S Cu V S S S Cu Cu S Cu V S S S Cu Cu S Cu V S S S Cu Cu S Cu V S S S Cu Cu S Cu V S S S Cu", "substrate_atoms": 80, "positions_from_the_learned_potential_A": [[2.84, 0.51, 6.86], [0.95, 1.53, 8.22], [2.84, 9.2, 8.14], [0.94, 4.1, 8.68], [0.94, 9.58, 9.82], [2.84, 3.81, 10.35], [0.95, 7.09, 10.43], [2.84, 1.29, 11.0], [2.84, 6.82, 12.13], [0.95, 1.61, 12.69], [2.84, 9.29, 12.79], [0.95, 4.11, 13.27], [0.95, 9.56, 14.49], [2.84, 3.84, 14.97], [0.95, 7.06, 15.08], [2.84, 1.34, 15.56], [2.84, 6.8, 16.78], [0.95, 1.61, 17.26], [2.84, 9.29, 17.36], [0.95, 4.11, 17.84], [0.95, 9.56, 19.07], [2.84, 3.84, 19.55], [0.95, 7.06, 19.65], [2.84, 1.34, 20.13], [2.84, 6.8, 21.35], [0.95, 1.61, 21.83], [2.84, 9.29, 21.93], [0.95, 4.11, 22.41], [0.95, 9.56, 23.64], [2.84, 3.84, 24.12], [0.92, 7.08, 24.21], [2.87, 1.34, 24.73], [2.79, 6.81, 25.93], [0.97, 1.64, 26.4], [2.82, 9.29, 26.5], [1.07, 4.14, 26.97], [0.98, 9.82, 28.16], [2.81, 3.7, 28.71], [0.97, 7.43, 29.12], [2.81, 5.95, 30.16], [6.62, 0.51, 6.86], [4.73, 1.53, 8.22], [6.62, 9.2, 8.14], [4.73, 4.1, 8.68], [4.73, 9.58, 9.82], [6.62, 3.81, 10.35], [4.73, 7.09, 10.43], [6.62, 1.29, 11.0], [6.63, 6.82, 12.13], [4.73, 1.61, 12.69], [6.62, 9.29, 12.79], [4.73, 4.11, 13.27], [4.73, 9.56, 14.49], [6.62, 3.84, 14.97], [4.73, 7.06, 15.08], [6.62, 1.34, 15.56], [6.62, 6.8, 16.78], [4.73, 1.61, 17.26], [6.62, 9.29, 17.36], [4.73, 4.11, 17.84], [4.73, 9.56, 19.07], [6.62, 3.84, 19.55], [4.73, 7.06, 19.65], [6.62, 1.34, 20.13], [6.62, 6.8, 21.35], [4.73, 1.61, 21.83], [6.62, 9.29, 21.93], [4.73, 4.11, 22.41], [4.73, 9.56, 23.64], [6.62, 3.84, 24.12], [4.73, 7.07, 24.28], [6.62, 1.35, 24.73], [6.64, 6.81, 25.96], [4.74, 1.59, 26.47], [6.59, 9.3, 26.61], [4.68, 4.06, 27.06], [4.67, 9.49, 28.29], [6.76, 3.72, 28.63], [4.62, 6.91, 28.69], [6.48, 5.88, 30.03], [3.72, 3.14, 53.26], [1.85, 4.21, 53.62], [1.75, 0.17, 51.82], [1.71, 2.9, 51.83], [3.57, 1.58, 51.75], [7.54, 1.64, 51.86], [1.69, 4.18, 50.04], [7.39, 2.87, 49.95], [3.6, 2.94, 49.91], [5.51, 4.19, 49.83], [5.51, 0.18, 48.04], [5.51, 2.91, 48.04], [7.3, 1.61, 48.04], [3.72, 1.62, 48.04], [5.51, 4.19, 46.25], [3.62, 2.91, 46.16], [7.41, 2.91, 46.16], [1.73, 4.19, 46.08], [1.72, 0.18, 44.28], [1.73, 2.91, 44.28], [3.52, 1.61, 44.28], [7.5, 1.62, 44.28], [1.73, 4.19, 42.49], [7.41, 2.91, 42.4], [3.62, 2.91, 42.4], [5.51, 4.19, 42.31], [5.51, 0.18, 40.52], [5.51, 2.91, 40.52], [7.3, 1.61, 40.52], [3.72, 1.62, 40.52], [5.51, 4.19, 38.73], [3.62, 2.91, 38.64], [7.41, 2.91, 38.64], [1.73, 4.19, 38.55], [1.66, 0.18, 36.77], [1.72, 2.9, 36.76], [3.48, 1.57, 36.82], [7.48, 1.65, 36.7], [1.79, 4.18, 34.97], [7.46, 2.95, 34.76], [3.64, 2.82, 34.96], [5.5, 4.15, 34.88], [5.71, 0.23, 32.95], [5.38, 2.93, 33.05], [7.33, 1.86, 32.69], [3.8, 1.5, 33.12], [4.88, 4.27, 31.4], [6.69, 2.95, 30.85], [3.72, 8.59, 53.26], [1.85, 9.66, 53.62], [1.75, 5.63, 51.82], [1.71, 8.35, 51.83], [3.57, 7.03, 51.75], [7.54, 7.09, 51.86], [1.69, 9.64, 50.04], [7.39, 8.32, 49.95], [3.6, 8.39, 49.91], [5.51, 9.64, 49.83], [5.51, 5.63, 48.04], [5.51, 8.36, 48.04], [7.3, 7.07, 48.04], [3.72, 7.07, 48.04], [5.51, 9.64, 46.25], [3.62, 8.36, 46.16], [7.41, 8.36, 46.16], [1.73, 9.64, 46.08], [1.72, 5.63, 44.28], [1.73, 8.36, 44.28], [3.52, 7.07, 44.28], [7.5, 7.07, 44.28], [1.73, 9.64, 42.49], [7.41, 8.36, 42.4], [3.62, 8.36, 42.4], [5.51, 9.64, 42.31], [5.51, 5.63, 40.52], [5.51, 8.36, 40.52], [7.3, 7.07, 40.52], [3.72, 7.07, 40.52], [5.51, 9.64, 38.73], [3.62, 8.36, 38.64], [7.41, 8.36, 38.64], [1.73, 9.64, 38.55], [1.77, 5.63, 36.76], [1.75, 8.36, 36.76], [3.55, 7.09, 36.73], [7.54, 7.05, 36.78], [1.72, 9.66, 34.97], [7.41, 8.36, 34.92], [3.67, 8.45, 34.86], [5.58, 9.7, 34.76], [5.32, 5.68, 33.2], [5.59, 8.4, 32.97], [7.28, 6.95, 33.13], [3.73, 7.28, 32.91], [5.89, 9.65, 31.2], [7.39, 7.97, 31.13]], "relaxed_positions_A": [[2.84, 0.51, 6.86], [0.95, 1.53, 8.22], [2.84, 9.2, 8.14], [0.94, 4.1, 8.68], [0.94, 9.58, 9.82], [2.84, 3.81, 10.35], [0.95, 7.09, 10.43], [2.84, 1.29, 11.0], [2.84, 6.82, 12.13], [0.95, 1.61, 12.69], [2.84, 9.29, 12.79], [0.95, 4.11, 13.27], [0.95, 9.56, 14.49], [2.84, 3.84, 14.97], [0.95, 7.06, 15.08], [2.84, 1.34, 15.56], [2.84, 6.8, 16.78], [0.95, 1.61, 17.26], [2.84, 9.29, 17.36], [0.95, 4.11, 17.84], [0.95, 9.56, 19.07], [2.84, 3.84, 19.55], [0.95, 7.06, 19.65], [2.84, 1.34, 20.13], [2.84, 6.8, 21.35], [0.95, 1.61, 21.83], [2.84, 9.29, 21.93], [0.95, 4.11, 22.41], [0.95, 9.56, 23.64], [2.84, 3.84, 24.12], [0.92, 7.07, 24.21], [2.87, 1.34, 24.7], [2.8, 6.81, 25.94], [0.97, 1.63, 26.38], [2.82, 9.31, 26.45], [1.07, 4.12, 26.94], [0.98, 9.85, 28.12], [2.82, 3.69, 28.7], [1.01, 7.5, 29.19], [2.84, 5.91, 30.16], [6.62, 0.51, 6.86], [4.73, 1.53, 8.22], [6.62, 9.2, 8.14], [4.73, 4.1, 8.68], [4.73, 9.58, 9.82], [6.62, 3.81, 10.35], [4.73, 7.09, 10.43], [6.62, 1.29, 11.0], [6.63, 6.82, 12.13], [4.73, 1.61, 12.69], [6.62, 9.29, 12.79], [4.73, 4.11, 13.27], [4.73, 9.56, 14.49], [6.62, 3.84, 14.97], [4.73, 7.06, 15.08], [6.62, 1.34, 15.56], [6.62, 6.8, 16.78], [4.73, 1.61, 17.26], [6.62, 9.29, 17.36], [4.73, 4.11, 17.84], [4.73, 9.56, 19.07], [6.62, 3.84, 19.55], [4.73, 7.06, 19.65], [6.62, 1.34, 20.13], [6.62, 6.8, 21.35], [4.73, 1.61, 21.83], [6.62, 9.29, 21.93], [4.73, 4.11, 22.41], [4.73, 9.56, 23.64], [6.62, 3.84, 24.12], [4.73, 7.06, 24.29], [6.61, 1.35, 24.72], [6.64, 6.81, 25.97], [4.73, 1.61, 26.46], [6.58, 9.32, 26.58], [4.71, 4.08, 27.04], [4.65, 9.49, 28.29], [6.77, 3.7, 28.63], [4.65, 6.9, 28.67], [6.56, 5.92, 30.03], [3.7, 3.14, 53.25], [1.83, 4.2, 53.61], [1.73, 0.17, 51.81], [1.69, 2.9, 51.82], [3.55, 1.58, 51.74], [7.52, 1.63, 51.85], [1.67, 4.18, 50.03], [7.37, 2.86, 49.94], [3.58, 2.93, 49.9], [5.49, 4.19, 49.82], [5.49, 0.18, 48.03], [5.49, 2.9, 48.03], [7.28, 1.61, 48.03], [3.7, 1.61, 48.03], [5.49, 4.19, 46.24], [3.6, 2.9, 46.15], [7.39, 2.91, 46.15], [1.71, 4.19, 46.07], [1.7, 0.18, 44.27], [1.71, 2.9, 44.27], [3.5, 1.61, 44.27], [7.48, 1.61, 44.27], [1.71, 4.19, 42.48], [7.39, 2.9, 42.39], [3.6, 2.91, 42.39], [5.49, 4.19, 42.3], [5.49, 0.18, 40.51], [5.49, 2.9, 40.51], [7.28, 1.61, 40.51], [3.7, 1.61, 40.51], [5.49, 4.19, 38.72], [3.6, 2.9, 38.63], [7.39, 2.91, 38.63], [1.71, 4.19, 38.54], [1.65, 0.17, 36.76], [1.7, 2.9, 36.76], [3.47, 1.57, 36.82], [7.46, 1.64, 36.7], [1.76, 4.18, 34.96], [7.43, 2.96, 34.77], [3.62, 2.82, 34.97], [5.48, 4.16, 34.88], [5.67, 0.22, 32.97], [5.35, 2.91, 33.05], [7.29, 1.84, 32.71], [3.75, 1.49, 33.14], [4.88, 4.23, 31.39], [6.68, 2.93, 30.85], [3.7, 8.59, 53.25], [1.83, 9.66, 53.61], [1.73, 5.62, 51.81], [1.69, 8.35, 51.82], [3.55, 7.03, 51.74], [7.52, 7.09, 51.85], [1.67, 9.63, 50.03], [7.37, 8.32, 49.94], [3.58, 8.39, 49.9], [5.49, 9.64, 49.82], [5.49, 5.63, 48.03], [5.49, 8.36, 48.03], [7.28, 7.06, 48.03], [3.7, 7.06, 48.03], [5.49, 9.64, 46.24], [3.6, 8.36, 46.15], [7.39, 8.36, 46.15], [1.71, 9.64, 46.07], [1.7, 5.63, 44.27], [1.71, 8.36, 44.27], [3.5, 7.06, 44.27], [7.48, 7.06, 44.27], [1.71, 9.64, 42.48], [7.39, 8.36, 42.39], [3.6, 8.36, 42.39], [5.49, 9.64, 42.3], [5.49, 5.63, 40.51], [5.49, 8.36, 40.51], [7.28, 7.06, 40.51], [3.7, 7.06, 40.51], [5.49, 9.64, 38.72], [3.6, 8.36, 38.63], [7.39, 8.36, 38.63], [1.71, 9.64, 38.54], [1.76, 5.63, 36.75], [1.73, 8.36, 36.75], [3.53, 7.09, 36.74], [7.52, 7.05, 36.77], [1.72, 9.65, 34.97], [7.41, 8.35, 34.91], [3.66, 8.44, 34.87], [5.58, 9.68, 34.78], [5.34, 5.67, 33.17], [5.58, 8.39, 32.99], [7.29, 6.96, 33.1], [3.73, 7.25, 32.94], [5.83, 9.64, 31.21], [7.46, 8.12, 31.18]], "largest_force_eV_per_A": 0.01}, "notes_on_the_results": {"warnings": ["Cu₃VS₄'s bare levels, and so the dipole, are those of its partly filled plane, and may be far from a real surface's. So may the line-up, where the crystals hardly bond.", "The calculated cell of GeSe differs in shape from its measured one by over 5%, so the fit and the strains may not be the real crystal's.", "Alone, the slab of Cu₃VS₄ has rearranged, moving an atom of Cu by 4.0 Å. Its bare levels are that slab's, and the work is measured against it.", "The joined cell is the search's own, and wasn't started again from the lower bare film, so it may not be the lowest. A lower one would have a higher work, and could have another line-up and dipole.", "The comparison with measurements had each search's own bare slabs and joined cell, so it doesn't test a work that is found this way."], "why_null": "Values of interface_dipole_eV that aren't known to be sound are left out."}, "run_times": ["structure search with the learned potential PET-MAD and D3 (176 atoms): 348 s on 16 vCPUs (AMD EPYC).", "r²SCAN+rVV10 potentials and edges of a bulk crystal in our DFT code, 2 runs (8 atoms): 7 to 8 s each on 16 vCPUs (AMD EPYC).", "HSE06 band edges of a bulk crystal in our DFT code, 2 runs (8 atoms): 10 to 13 s each on 16 vCPUs (AMD EPYC).", "r²SCAN+rVV10 relaxation of a slab in our DFT code, 3 runs (80 to 176 atoms): 57 to 492 s each on 16 vCPUs (AMD EPYC, Intel Xeon).", "r²SCAN+rVV10 single point of a slab in our DFT code, 3 runs (80 to 176 atoms): 44 to 609 s each on 16 vCPUs (AMD EPYC).", "r²SCAN+rVV10 relaxation of the film that starts from the table's slab in our DFT code (96 atoms): 87 s on 16 vCPUs (Intel Xeon).", "r²SCAN+rVV10 single point of the film that starts from the table's slab in our DFT code (96 atoms): 80 s on 16 vCPUs (Intel Xeon).", "HSE06 band edges of GeSe, at listed points and over the zone, in our DFT code (8 atoms): 22 s on 16 vCPUs (Intel Xeon).", "HSE06 band edges of Cu₃VS₄, at listed points and over the zone, in our DFT code (8 atoms): 15 s on 16 vCPUs (Intel Xeon)."]}